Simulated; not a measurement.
{"material": "Pnnm In₄Te₃(100) on Pnma GeSe(100)", "family": "junctions of semiconductors and insulators", "design": {"substrate": "GeSe", "film": "In4Te3", "fit": 1}, "method": "One abrupt interface between two stoichiometric slabs in vacuum, at 0 K, with the film strained to the substrate. Indices are on the axes of each space group's standard setting. Each crystal was relaxed beforehand in r²SCAN+rVV10 in VASP. The learned potential PET-MAD ranked its faces and endings, and with D3 chose the arrangement, and but for magnetic metals and some other magnets set the film's thinning and inner displacements and each slab's far face, which DFT holds as they are. r²SCAN+rVV10 in our DFT code (PAW, 480 eV, dipole correction) relaxed up to 6 Å on each side of the interface, and the same atoms of each slab alone, for up to three pairs of endings. The values are those of the pair with the highest work of separation less the cost of its two cuts, which is the potential's less what the bare slabs gain in DFT. Band edges are those of the unstrained bulk crystals in HSE06, plus any spin–orbit shift from r²SCAN in VASP, lined up by the atoms' potentials in each slab's middle, and followed to the interface along any field there.", "check_against_measurements": {"summary": "The valence offsets were compared with published measurements on 103 pairs, whatever face was measured, and the conduction offsets on 40, many of them derived from measured gaps. They were 0.91 and 0.93 eV off (root mean square). Half of the valence offsets were within 0.38 eV, but 19 missed by over 1 eV, and the worst by 3.9 eV. Sorted afterwards, those with a face that is said to be made neutral by a partly filled plane, or with a warning of a field, did no better than predicting no change, and those with a gap of over 6 eV were about 1.2 eV off. The work and the dipole are unchecked. About a fifth of the library was added after this comparison: most of its magnets, ordered alloys and semimetals, every crystal of over 24 atoms, and those with Pr, Nd or a noble gas.", "properties": {"valence offset": {"bar": "missed, with a mean error in a change of 0.92 eV, against a bar of 0.35 and 1.76 for predicting no change", "least_change_taken_as_resolved": "0.95 eV"}, "conduction offset": {"bar": "missed, with a mean error in a change of 0.70 eV, against a bar of 0.35 and 1.42 for predicting no change", "least_change_taken_as_resolved": "0.95 eV"}}}, "warnings": ["Only those faces of In₄Te₃ that have small cells were tried, so it may have one of lower energy.", "Nothing tests how far the two crystals would react in time, or whether this interface could be grown. Other faces, endings or oxygen contents can give very different values."], "caution": "Some of these results are doubtful; see the notes after them.", "substrate": {"formula": "GeSe", "space_group": "Pnma", "lattice_lengths_A": [10.904, 3.785, 4.571], "face": "(100)", "cells_in_the_ending": 1, "outer_planes_before_relaxing": "GeSe, GeSe at 2.6 Å", "on_the_relaxed_bare_face": "each element's outermost atom lies at a depth of 0.0 Å for Ge and 0.2 Å for Se", "hse06_gap_eV": 1.33, "r2scan_rvv10_gap_without_spin_orbit_coupling_eV": 1.04, "spin_orbit_coupling_included": true, "bare_ionisation_energy_eV": 4.96, "bare_electron_affinity_eV": 3.63}, "film": {"formula": "In4Te3", "space_group": "Pnnm", "lattice_lengths_A": [12.834, 15.778, 4.45], "face": "(100)", "cells_in_the_ending": 1, "outer_planes_before_relaxing": "In, In at 1.0 Å, In₂Te₃ at 1.5 Å", "on_the_relaxed_bare_face": "each element's outermost atom lies at a depth of 0.0 Å for In and 1.8 Å for Te", "note": "The lattice lengths are the unstrained crystal's, and the bare levels the strained film's.", "hse06_gap_eV": 0.47, "r2scan_rvv10_gap_without_spin_orbit_coupling_eV": 0.36, "spin_orbit_coupling_included": true, "bare_ionisation_energy_eV": 4.5, "bare_electron_affinity_eV": 4.03}, "fit": "1 cell of In₄Te₃(100) on 4 of GeSe(100), with [001] along [001], in 69.2 Å² and 136 atoms; the film is strained by +2.7% and −4.0% in the plane and +0.9% along its normal", "values": {"valence_offset_eV": 0.89, "conduction_offset_eV": 0.02, "work_of_separation_J_per_m2": 0.5, "shortest_distance_across_A": 2.77, "interface_dipole_eV": 0.42, "alignment": "between types I and II, as the two conduction edges are nearly level"}, "standard_errors": {}, "definitions": {"valence_offset_eV": "The film's valence edge less the substrate's.", "conduction_offset_eV": "The film's conduction edge less the substrate's.", "work_of_separation_J_per_m2": "The energy to part the interface into two relaxed slabs, with the film still strained.", "shortest_distance_across_A": "The shortest distance between an atom of the substrate and one of the film.", "interface_dipole_eV": "How far joining raises the film's levels against the substrate's, from where a common vacuum level puts them."}, "search": ["the learned potential PET-MAD, with D3's dispersion, relaxed 32 placings of 2 pairs of endings, and has a work of separation of 0.55 J/m² for this one", "GeSe ends, before relaxing and in one cell of its face, in GeSe, GeSe at 2.6 Å", "In₄Te₃ ends, before relaxing and in one cell of its face, in In, In at 1.0 Å, In₂Te₃ at 1.5 Å"], "other_endings": ["in the same DFT with In₄Te₃ ending in In₂Te₃, In at 0.7 Å, In at 1.7 Å, In at 2.3 Å, which ranks 0.14 J/m² behind: valence offset +0.32 eV, conduction offset −0.54 eV, dipole +0.56 eV and work of separation 0.36 J/m², with a bare ionisation energy of 5.20 eV for In₄Te₃ and In–Se nearest across (its joined cell's furthest atom, of Se, moved 0.55 Å)"], "bonding": "shortest distance across 2.77 Å (In–Ge, the film's atom first); contacts within 1.17 times their covalent radii and 0.7 Å of both atoms' shortest: In–Ge 1.4 per nm² at 2.77 Å", "structure": {"cell_A": [[0.0, 4.571, 0.0], [-15.142, 0.0, 0.0], [0.0, 0.0, 67.2]], "symbols": "Ge Se Se Ge Ge Se Se Ge Ge Se Se Ge Ge Se Se Ge Ge Se Se Ge Ge Se Se Ge Ge Se Se Ge Ge Se Se Ge Ge Se Se Ge Ge Se Se Ge Ge Se Se Ge Ge Se Se Ge Ge Se Se Ge Ge Se Se Ge Ge Se Se Ge Ge Se Se Ge Ge Se Se Ge Ge Se Se Ge Ge Se Se Ge Ge Se Se Ge In In Te Te In Te In In Te In Te Te In In In In Te Te In Te In In Te In Te Te In In In In Te Te In Te In In Te In Te Te In In In In Te Te In Te In In Te In Te Te In In", "substrate_atoms": 80, "positions_from_the_learned_potential_A": [[-8.52, 2.82, 7.43], [-10.41, 4.54, 7.64], [-8.52, 2.26, 9.9], [-10.41, 0.55, 10.12], [-8.52, 4.04, 12.94], [-10.41, 2.34, 13.21], [-8.52, 0.05, 15.44], [-10.41, 1.75, 15.71], [-8.52, 2.82, 18.4], [-10.41, 4.52, 18.66], [-8.52, 2.23, 20.89], [-10.41, 0.53, 21.16], [-8.52, 4.04, 23.85], [-10.41, 2.34, 24.12], [-8.52, 0.05, 26.34], [-10.41, 1.75, 26.61], [-8.52, 2.77, 29.39], [-10.39, 4.48, 29.67], [-8.48, 2.23, 31.91], [-10.37, 0.49, 32.19], [-4.74, 2.82, 7.43], [-6.63, 4.54, 7.64], [-4.73, 2.26, 9.9], [-6.63, 0.55, 10.12], [-4.73, 4.04, 12.94], [-6.62, 2.34, 13.21], [-4.73, 0.05, 15.44], [-6.62, 1.75, 15.71], [-4.73, 2.82, 18.4], [-6.62, 4.52, 18.66], [-4.73, 2.23, 20.89], [-6.62, 0.53, 21.16], [-4.73, 4.04, 23.85], [-6.62, 2.34, 24.12], [-4.73, 0.05, 26.34], [-6.62, 1.75, 26.61], [-4.75, 2.77, 29.34], [-6.6, 4.48, 29.6], [-4.73, 2.22, 31.91], [-6.64, 0.48, 32.1], [-0.95, 2.82, 7.43], [-2.84, 4.54, 7.64], [-0.95, 2.26, 9.9], [-2.84, 0.55, 10.12], [-0.95, 4.04, 12.94], [-2.84, 2.34, 13.21], [-0.95, 0.05, 15.44], [-2.84, 1.75, 15.71], [-0.95, 2.82, 18.4], [-2.84, 4.52, 18.66], [-0.95, 2.23, 20.89], [-2.84, 0.53, 21.16], [-0.95, 4.04, 23.85], [-2.84, 2.34, 24.12], [-0.95, 0.05, 26.34], [-2.84, 1.75, 26.61], [-0.85, 2.78, 29.39], [-2.8, 4.46, 29.61], [-0.93, 2.2, 31.93], [-2.85, 0.64, 31.95], [-12.31, 2.82, 7.43], [-14.2, 4.54, 7.64], [-12.3, 2.26, 9.9], [-14.2, 0.55, 10.12], [-12.3, 4.04, 12.94], [-14.2, 2.34, 13.21], [-12.3, 0.05, 15.44], [-14.2, 1.75, 15.71], [-12.3, 2.82, 18.4], [-14.2, 4.52, 18.66], [-12.3, 2.23, 20.89], [-14.2, 0.53, 21.16], [-12.3, 4.04, 23.85], [-14.2, 2.34, 24.12], [-12.3, 0.05, 26.34], [-14.2, 1.75, 26.61], [-12.25, 2.77, 29.42], [-14.16, 4.5, 29.68], [-12.27, 2.21, 31.93], [-14.13, 0.48, 32.17], [-11.68, 4.34, 59.77], [-8.05, 4.33, 58.26], [-10.5, 2.06, 57.95], [-5.14, 2.03, 57.87], [-14.11, 4.38, 57.93], [-0.99, 2.11, 57.79], [-3.26, 4.3, 57.34], [-11.29, 2.08, 55.23], [-8.11, 4.34, 55.13], [-6.36, 2.05, 55.24], [-13.13, 4.36, 55.07], [-2.7, 4.35, 54.57], [-0.32, 2.07, 54.65], [-4.25, 2.07, 53.45], [-9.83, 2.04, 52.82], [-13.59, 2.12, 51.79], [-11.21, 4.33, 51.4], [-0.93, 4.36, 51.31], [-7.57, 2.1, 51.23], [-5.83, 4.37, 51.19], [-2.75, 2.08, 51.09], [-10.33, 4.37, 48.71], [-13.41, 2.09, 48.61], [-15.14, 4.39, 48.58], [-8.5, 2.07, 48.49], [-3.64, 2.05, 48.4], [-6.03, 4.41, 48.02], [-2.26, 4.31, 46.98], [-11.82, 4.34, 46.34], [-8.06, 4.27, 45.31], [-10.44, 2.05, 44.93], [-5.58, 2.03, 44.84], [-14.08, 4.29, 44.75], [-0.67, 2.02, 44.71], [-3.75, 4.3, 44.61], [-11.32, 2.01, 42.24], [-8.24, 4.3, 42.14], [-6.5, 2.0, 42.1], [-13.15, 4.32, 42.02], [-2.87, 4.34, 41.92], [-0.49, 1.97, 41.54], [-4.25, 2.07, 40.5], [-9.83, 2.04, 39.87], [-13.5, 2.05, 38.82], [-11.16, 4.33, 38.5], [-0.89, 4.33, 38.31], [-7.58, 2.05, 38.27], [-5.82, 4.33, 38.29], [-2.71, 2.05, 38.16], [-10.65, 4.29, 35.43], [-13.23, 2.07, 35.65], [-14.91, 4.35, 35.61], [-8.49, 2.03, 35.56], [-3.77, 2.0, 35.5], [-6.37, 4.27, 35.16], [-2.29, 4.21, 34.43]], "relaxed_positions_A": [[-8.52, 2.82, 7.43], [-10.41, 4.54, 7.64], [-8.52, 2.26, 9.9], [-10.41, 0.55, 10.12], [-8.52, 4.04, 12.94], [-10.41, 2.34, 13.21], [-8.52, 0.05, 15.44], [-10.41, 1.75, 15.71], [-8.52, 2.82, 18.4], [-10.41, 4.52, 18.66], [-8.52, 2.23, 20.89], [-10.41, 0.53, 21.16], [-8.52, 4.04, 23.85], [-10.41, 2.34, 24.12], [-8.52, 0.05, 26.34], [-10.41, 1.75, 26.61], [-8.53, 2.79, 29.32], [-10.4, 4.5, 29.58], [-8.49, 2.26, 31.83], [-10.36, 0.51, 32.12], [-4.74, 2.82, 7.43], [-6.63, 4.54, 7.64], [-4.73, 2.26, 9.9], [-6.63, 0.55, 10.12], [-4.73, 4.04, 12.94], [-6.62, 2.34, 13.21], [-4.73, 0.05, 15.44], [-6.62, 1.75, 15.71], [-4.73, 2.82, 18.4], [-6.62, 4.52, 18.66], [-4.73, 2.23, 20.89], [-6.62, 0.53, 21.16], [-4.73, 4.04, 23.85], [-6.62, 2.34, 24.12], [-4.73, 0.05, 26.34], [-6.62, 1.75, 26.61], [-4.75, 2.77, 29.35], [-6.6, 4.49, 29.51], [-4.77, 2.23, 31.88], [-6.68, 0.48, 32.05], [-0.95, 2.82, 7.43], [-2.84, 4.54, 7.64], [-0.95, 2.26, 9.9], [-2.84, 0.55, 10.12], [-0.95, 4.04, 12.94], [-2.84, 2.34, 13.21], [-0.95, 0.05, 15.44], [-2.84, 1.75, 15.71], [-0.95, 2.82, 18.4], [-2.84, 4.52, 18.66], [-0.95, 2.23, 20.89], [-2.84, 0.53, 21.16], [-0.95, 4.04, 23.85], [-2.84, 2.34, 24.12], [-0.95, 0.05, 26.34], [-2.84, 1.75, 26.61], [-0.87, 2.79, 29.44], [-2.82, 4.48, 29.64], [-0.93, 2.22, 31.96], [-2.87, 0.63, 32.0], [-12.31, 2.82, 7.43], [-14.2, 4.54, 7.64], [-12.3, 2.26, 9.9], [-14.2, 0.55, 10.12], [-12.3, 4.04, 12.94], [-14.2, 2.34, 13.21], [-12.3, 0.05, 15.44], [-14.2, 1.75, 15.71], [-12.3, 2.82, 18.4], [-14.2, 4.52, 18.66], [-12.3, 2.23, 20.89], [-14.2, 0.53, 21.16], [-12.3, 4.04, 23.85], [-14.2, 2.34, 24.12], [-12.3, 0.05, 26.34], [-14.2, 1.75, 26.61], [-12.27, 2.78, 29.39], [-14.17, 4.5, 29.7], [-12.25, 2.24, 31.9], [-14.11, 0.52, 32.22], [-11.75, 4.37, 59.74], [-8.12, 4.36, 58.22], [-10.58, 2.08, 57.91], [-5.21, 2.05, 57.84], [-14.19, 4.41, 57.89], [-1.06, 2.14, 57.75], [-3.33, 4.33, 57.3], [-11.37, 2.11, 55.2], [-8.18, 4.37, 55.09], [-6.44, 2.08, 55.2], [-13.2, 4.39, 55.03], [-2.77, 4.38, 54.53], [-0.39, 2.1, 54.61], [-4.32, 2.09, 53.41], [-9.9, 2.07, 52.78], [-13.67, 2.15, 51.75], [-11.28, 4.36, 51.36], [-1.0, 4.38, 51.27], [-7.64, 2.12, 51.19], [-5.91, 4.39, 51.15], [-2.82, 2.11, 51.05], [-10.4, 4.4, 48.67], [-13.48, 2.11, 48.57], [-15.21, 4.41, 48.54], [-8.57, 2.09, 48.45], [-3.71, 2.07, 48.36], [-6.1, 4.44, 47.98], [-2.33, 4.33, 46.94], [-11.9, 4.37, 46.3], [-8.13, 4.29, 45.27], [-10.51, 2.07, 44.89], [-5.65, 2.06, 44.8], [-14.16, 4.31, 44.71], [-0.75, 2.04, 44.68], [-3.83, 4.32, 44.57], [-11.39, 2.03, 42.2], [-8.31, 4.33, 42.1], [-6.58, 2.02, 42.06], [-13.22, 4.34, 41.98], [-2.95, 4.36, 41.88], [-0.56, 2.0, 41.51], [-4.32, 2.09, 40.46], [-9.9, 2.07, 39.83], [-13.42, 2.06, 38.78], [-11.18, 4.35, 38.37], [-0.86, 4.35, 38.39], [-7.61, 2.05, 38.27], [-5.84, 4.34, 38.21], [-2.67, 2.06, 38.2], [-10.67, 4.32, 35.36], [-13.28, 2.05, 35.49], [-14.92, 4.34, 35.7], [-8.52, 2.07, 35.55], [-3.79, 2.04, 35.54], [-6.38, 4.28, 35.11], [-2.29, 4.27, 34.54]], "largest_force_eV_per_A": 0.018}, "notes_on_the_results": {"warnings": ["The calculated cell of GeSe differs in shape from its measured one by over 5%, so the fit and the strains may not be the real crystal's."]}, "run_times": ["structure search with the learned potential PET-MAD and D3 (136 atoms): 227 s on 16 vCPUs (AMD EPYC).", "r²SCAN+rVV10 potentials and edges of a bulk crystal in our DFT code, 2 runs (8 to 28 atoms): 7 to 22 s each on 16 vCPUs (AMD EPYC, Intel Xeon).", "HSE06 band edges of a bulk crystal in our DFT code (8 atoms): 10 s on 16 vCPUs (AMD EPYC).", "HSE06 band edges of a bulk crystal in our DFT code (28 atoms): 15 s on 60 vCPUs (AMD EPYC).", "r²SCAN+rVV10 relaxation of a slab in our DFT code, 5 runs (56 to 136 atoms): 115 to 1,762 s each on 16 vCPUs (Intel Xeon).", "r²SCAN+rVV10 single point of a slab in our DFT code, 5 runs (56 to 136 atoms): 65 to 913 s each on 16 vCPUs (Intel Xeon)."]}